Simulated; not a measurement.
{"series": "CH2CNC* → CH2C* + CN*, on the clean faces of conductors", "what_changes": "the face", "about": "These values are gathered from the members' own records, and the series may have further members that aren't given here. A pair of members is compared in the methods that have both. The methods disagree on it if two put it in opposite orders, each by more than any stated margin, and it's otherwise too close to tell if one is within that margin. Signs are counted likewise. A percentage is null where the mean size is within the margin. Agreement between methods doesn't show that they're right.", "quantities": [{"quantity": "the reaction's energy, in eV", "methods_and_checks": ["Plane-wave PAW DFT. rev-vdW-DF2 made the structures and vibrations, from starts that learned potentials proposed, and r²SCAN+rVV10, optB88-vdW and RPBE are single points on those structures. optB88-vdW is close kin to rev-vdW-DF2, so their agreement shows little, and RPBE has no dispersion, so it binds large fragments too weakly. A star marks what is adsorbed. Each fragment is alone in its cell on a clean face, where a film that grows is crowded and rough. Energies are electronic, with no zero-point energy unless they say so. Against 9 binding energies of H, O and small molecules on Ru, Rh and Ir, derived from measurements, the mean absolute error was 0.33 eV (29% of the mean size) in rev-vdW-DF2, 0.49 (43%) in r²SCAN+rVV10, 0.33 (29%) in optB88-vdW and 0.29 (25%) in RPBE. In rev-vdW-DF2, all of them were too strong. RPBE's error is mostly that of NH₃ and two alkanes, which it binds too weakly or not at all. In rev-vdW-DF2, 7 differences between them of over 0.2 eV (0.61 on average) were 25% off, and 100% had the right sign. So rev-vdW-DF2 missed our pass mark (0.2 eV and 25%, with differences under 50% off and 85% right in sign). Trends between faces are barely tested. No measured case had a halogen, a precursor or a large ligand, or was on Mo or a compound."], "members": [{"member": "Co(0001)", "rev-vdW-DF2": -0.82, "r²SCAN+rVV10": -1.02, "optB88-vdW": -0.85, "RPBE": -0.83}, {"member": "CoSi(100)", "rev-vdW-DF2": 0.43, "r²SCAN+rVV10": 0.35, "optB88-vdW": 0.41, "RPBE": 0.4}, {"member": "Ir(111)", "rev-vdW-DF2": -0.4, "r²SCAN+rVV10": -0.51, "optB88-vdW": -0.49, "RPBE": -0.57}, {"member": "Ni(111)", "rev-vdW-DF2": -0.59, "r²SCAN+rVV10": -0.79, "optB88-vdW": -0.61, "RPBE": -0.59}, {"member": "Rh(111)", "rev-vdW-DF2": -0.42, "r²SCAN+rVV10": -0.56, "optB88-vdW": -0.47, "RPBE": -0.5}, {"member": "Ru(0001)", "rev-vdW-DF2": -0.73, "r²SCAN+rVV10": -0.88, "optB88-vdW": -0.78, "RPBE": -0.82}, {"member": "RuAl(100)", "rev-vdW-DF2": -0.19, "r²SCAN+rVV10": -0.23, "optB88-vdW": -0.19, "RPBE": -0.21}], "agreement": {"margin": 0.05, "all methods but RPBE": {"on_each_member's_sign": {"agree": 7, "disagree": 0}, "on_each_pair's_order": {"agree": 20, "disagree": 0, "too_close_to_tell": 1}}, "all methods": {"on_each_member's_sign": {"agree": 7, "disagree": 0}, "on_each_pair's_order": {"agree": 18, "disagree": 0, "too_close_to_tell": 3}}, "r²SCAN+rVV10 against rev-vdW-DF2": {"on_each_member's_sign": {"agree": 7, "disagree": 0}, "on_each_pair's_order": {"agree": 20, "disagree": 0, "too_close_to_tell": 1}, "mean_difference": -0.131, "mean_absolute_difference_as_percent_of_the_mean_size": 25.7, "mean_absolute_difference_in_changes_between_members_as_percent_of_their_mean_size": 15.1}, "optB88-vdW against rev-vdW-DF2": {"on_each_member's_sign": {"agree": 7, "disagree": 0}, "on_each_pair's_order": {"agree": 20, "disagree": 0, "too_close_to_tell": 1}, "mean_difference": -0.0371, "mean_absolute_difference_as_percent_of_the_mean_size": 7.3, "mean_absolute_difference_in_changes_between_members_as_percent_of_their_mean_size": 7.2}, "RPBE against rev-vdW-DF2": {"on_each_member's_sign": {"agree": 7, "disagree": 0}, "on_each_pair's_order": {"agree": 18, "disagree": 0, "too_close_to_tell": 3}, "mean_difference": -0.0571, "mean_absolute_difference_as_percent_of_the_mean_size": 11.2, "mean_absolute_difference_in_changes_between_members_as_percent_of_their_mean_size": 14.5}}}, {"quantity": "the barrier, as the rise from the reactants to the highest of them, the top and the products, in eV", "methods_and_checks": ["Plane-wave PAW DFT. rev-vdW-DF2 made the structures and vibrations, from starts that learned potentials proposed, and r²SCAN+rVV10, optB88-vdW and RPBE are single points on those structures. optB88-vdW is close kin to rev-vdW-DF2, so their agreement shows little, and RPBE has no dispersion, so it binds large fragments too weakly. A star marks what is adsorbed. Each fragment is alone in its cell on a clean face, where a film that grows is crowded and rough. Energies are electronic, with no zero-point energy unless they say so. Against 15 barriers of small molecules on Ru, Rh, Ir and NiAl, derived from measurements (three are those of functionals that match molecular beams, one of them RPBE), the mean absolute error was 0.41 eV (46% of the mean size) in rev-vdW-DF2, 0.50 (55%) in r²SCAN+rVV10, 0.35 (39%) in optB88-vdW and 0.16 (18%) in RPBE. On average rev-vdW-DF2 put the 7 from the gas 0.56 eV (77%) too low, the 5 splittings on the surface 0.29 eV (31%) too low and the 3 recombinations 0.28 eV (22%) too high. In rev-vdW-DF2, 29 differences between them of over 0.2 eV (0.87 on average) were 58% off, and 86% had the right sign. So rev-vdW-DF2 missed our pass mark (0.2 eV and 25%, with differences under 50% off and 85% right in sign). RPBE met it. Trends between faces are barely tested. No measured case had a halogen, a precursor or a large ligand, or was on Mo or a silicide."], "members": [{"member": "Co(0001)", "rev-vdW-DF2": 0.32, "r²SCAN+rVV10": 0.19, "optB88-vdW": 0.3, "RPBE": 0.27}, {"member": "CoSi(100)", "rev-vdW-DF2": 1.11, "r²SCAN+rVV10": 1.13, "optB88-vdW": 1.03, "RPBE": 0.99}, {"member": "Ir(111)", "rev-vdW-DF2": 0.64, "r²SCAN+rVV10": 0.67, "optB88-vdW": 0.63, "RPBE": 0.61}, {"member": "Ni(111)", "rev-vdW-DF2": 0.42, "r²SCAN+rVV10": 0.41, "optB88-vdW": 0.4, "RPBE": 0.4}, {"member": "Rh(111)", "rev-vdW-DF2": 0.56, "r²SCAN+rVV10": 0.58, "optB88-vdW": 0.55, "RPBE": 0.54}, {"member": "Ru(0001)", "rev-vdW-DF2": 0.45, "r²SCAN+rVV10": 0.46, "optB88-vdW": 0.44, "RPBE": 0.43}, {"member": "RuAl(100)", "rev-vdW-DF2": 1.13, "r²SCAN+rVV10": 1.14, "optB88-vdW": 1.28, "RPBE": 1.53}], "agreement": {"margin": 0.05, "all methods but RPBE": {"on_each_member's_sign": {"agree": 7, "disagree": 0}, "on_each_pair's_order": {"agree": 19, "disagree": 0, "too_close_to_tell": 2}}, "all methods": {"on_each_member's_sign": {"agree": 7, "disagree": 0}, "on_each_pair's_order": {"agree": 19, "disagree": 0, "too_close_to_tell": 2}}, "r²SCAN+rVV10 against rev-vdW-DF2": {"on_each_member's_sign": {"agree": 7, "disagree": 0}, "on_each_pair's_order": {"agree": 19, "disagree": 0, "too_close_to_tell": 2}, "mean_difference": -0.00714, "mean_absolute_difference_as_percent_of_the_mean_size": 5.0, "mean_absolute_difference_in_changes_between_members_as_percent_of_their_mean_size": 13.7}, "optB88-vdW against rev-vdW-DF2": {"on_each_member's_sign": {"agree": 7, "disagree": 0}, "on_each_pair's_order": {"agree": 19, "disagree": 0, "too_close_to_tell": 2}, "mean_difference": 0.0, "mean_absolute_difference_as_percent_of_the_mean_size": 6.5, "mean_absolute_difference_in_changes_between_members_as_percent_of_their_mean_size": 18.0}, "RPBE against rev-vdW-DF2": {"on_each_member's_sign": {"agree": 7, "disagree": 0}, "on_each_pair's_order": {"agree": 19, "disagree": 0, "too_close_to_tell": 2}, "mean_difference": 0.02, "mean_absolute_difference_as_percent_of_the_mean_size": 14.3, "mean_absolute_difference_in_changes_between_members_as_percent_of_their_mean_size": 40.8}}}]}